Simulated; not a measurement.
{"formula": "RhSn2", "space_group": "I4/mcm", "property": "relaxed structure and ground state", "method": {"name": "r²SCANh", "program": "dft", "in_general": "The crystal is relaxed with density functional theory in a plane-wave PAW code, using r²SCANh, a hybrid of r²SCAN with a tenth of exact exchange, with spin. DFT starts from a learned potential's guess (PET-MAD or PET-OMat) where that lies near the starting structure, and from the starting structure too where the guess goes far. A few collinear magnetic orders are tried wherever a moment survives, and the relaxation keeps the starting symmetry unless such an order lowers it. All this is at 0 K, for perfectly ordered crystals, without zero-point energy, spin–orbit coupling, a Hubbard U or long-range dispersion forces. Here r²SCAN relaxes each crystal first and searches its magnetic orders. r²SCANh then relaxes it again on a coarser k-mesh, and its energy is corrected to the usual mesh by the change that r²SCAN shows between the two. That leaves an error of about 2 meV per atom in an insulator, and up to 20 in a metal. Where both functionals give a crystal no moments and a gap of over 0.15 eV, and r²SCAN shows that the coarser mesh displaces its structure, that is corrected in the same way."}, "notes": ["r²SCANh began from r²SCAN's result, and ran on a coarser k-mesh. Its energy is corrected to the usual mesh by the change that r²SCAN shows between the two, which in a metal leaves it uncertain by 5 to 20 meV per atom."], "structure": {"cell": {"a": 6.443, "c": 5.615}, "sites": [["Rh", "4a", 0, 0, 0.25], ["Sn", "8h", 0.1629, 0.6629, 0]], "relaxed_in": "r²SCANh", "starting_structure": "a measured one from the Crystallography Open Database", "before_relaxation": {"space_group": "I4/mcm", "cell": {"a": 6.41, "c": 5.656}, "sites": [["Rh", "4a", 0, 0, 0.25], ["Sn", "8h", 0.1605, 0.6605, 0]]}}, "values": {"volume_Å3_per_atom": 19.42, "density_g_per_cm3": 9.7, "formation_energy_eV_per_atom": -0.415, "band_gap_eV": 0.0, "magnetic_order": "none"}, "measured": ["Measured at an unlisted temperature: a = 6.410 Å and c = 5.656 Å (Havinga et al., Journal of the Less-Common Metals 27, 169, 1972; COD 1523795). The relaxed volume is 0.3% larger. In the measured cell, the relaxed fractional coordinates put every atom within 0.03 Å of its measured place."], "notes_on_the_results": {"notes": ["Relaxed RhSn₂: space group I4/mcm, 6 atoms in the primitive cell, 19.42 Å³ per atom, 9.70 g/cm³", "Neighbours: Rh has 8 Sn at 2.79 Å and 2 Rh at 2.81 Å. Sn has 4 Rh at 2.79 Å and 11 Sn at 2.97 to 3.51 Å.", "Formation energy: −0.415 eV per atom, from fcc Rh (space group Fm-3m) and grey Sn (space group Fd-3m).", "Magnetism: no moments. No lower state with moments came from a search in r²SCAN, or from a start with high spins in r²SCANh.", "r²SCAN had relaxed the crystal to 19.70 Å³ per atom.", "Band gap (r²SCANh): none, so it is a metal."]}, "run_times": {"this_calculation": ["r²SCAN single point, 7 runs (6 atoms): from 3 s (5×5×5 k-mesh) to 13 s (9×9×9 k-mesh) on 4 vCPUs, summing to 55 s.", "r²SCAN relaxation, 2 runs (6 atoms, 4 steps): 10 s (9×9×9 k-mesh) and 12 s (7×7×7 k-mesh) on 4 vCPUs.", "r²SCANh single point, 3 runs (6 atoms, 5×5×5 k-mesh): from 29 s to 74 s (spin-polarised) on 16 vCPUs, summing to 2.4 min.", "r²SCANh relaxation (6 atoms, 5×5×5 k-mesh, 6 steps): 81 s on 16 vCPUs (AMD EPYC).", "Together these used 65 vCPU-minutes."]}}